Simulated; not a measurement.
{"material": "KTa₀.₂₅Sb₀.₇₅O₃/CaZrO₃ on SrTiO₃(001)", "family": "junctions of perovskite oxides", "design": {"substrate": "SrTiO3", "face": "001", "first": "KTa0.25Sb0.75O3", "second": "CaZrO3"}, "junction": "KTa₀.₂₅Sb₀.₇₅O₃/CaZrO₃ on SrTiO₃(001)", "structure": "perovskite", "substrate": "SrTiO₃", "face": "(001)", "method": {"program": "dft", "version": "0.2.0 for most permittivities and relaxations of superlattices", "settings": "PAW at 520 eV. Each layer is relaxed in r²SCAN as a strained bulk crystal. Its band edges are those of a dielectric-dependent hybrid, which is PBE0 with its share of exact exchange set once to the inverse of the layer's electronic permittivity in r²SCAN. r²SCAN adds the shifts from a finer k-mesh and from spin–orbit coupling. The potentials at the atoms of an r²SCAN superlattice line up the two layers, whose middles are held while the interfaces relax, and the barriers are the mean of its two interfaces'."}, "check_against_measurements": {"summary": "The barrier for holes was compared with five measured junctions (Schafranek et al., 2011; Treske et al., 2015; Baniecki et al., 2017; Kim et al., 2019; Hoffmann et al., 2026), which are too few for a verdict. Two of the five are photoemission values that their authors think 0.3 and 0.4 eV too small, and two more junctions were left out since laboratories disagree. Its mean error was 0.58 eV in a value, more than the measured values' mean size of 0.34 eV, and 0.43 eV in a change between two junctions, which beats predicting no change (0.73 eV) only through one of the five. Two barriers calculated as 1.1 eV were measured as 0.16 and 0.30 eV, and one calculated as −0.54 eV as 0.15 eV. HSE06, which hadn't been chosen beforehand, did better on the same five, with 0.37 eV in a value and 0.16 eV in a change. The barrier for electrons did worse than predicting no change, with a mean error of 1.2 eV on six junctions, whose values were derived from valence offsets and gaps, or from tunnelling fits that their authors call underestimates (Kim et al., 2017 and 2019; Cho et al., 2021). Alloys and the gaps are unchecked.", "properties": {"barrier for holes": {"bar": "missed, with too few cases, an error in a change of 0.43 eV, against a bar of 0.35 and 0.73 for predicting no change, and an error in a value of 0.58 eV, against a bar of 0.17", "least_change_taken_as_resolved": "0.75 eV"}}, "failed": {"barrier for electrons": "an error in a change of 0.83 eV, against a bar of 0.13 and 0.27 for predicting no change"}}, "warnings": "An alloy is one small ordered cell, the interfaces are undoped, and the atoms don't vibrate. Whether a layer could be grown, or would relax its strain, separate or take another structure, is untested. Each bulk layer keeps a centre of inversion, so a ferroelectric is calculated unpolarised. The superlattice's free planes can polarise. In five junctions with a titanate, barring their moves in the plane changed the r²SCAN line-up by up to 0.05 eV. Relaxed in the DFT code's r²SCAN, eleven alloys' lattice constants lay from 0.1% below to 0.8% above the interpolated ones, so an alloy's strains can be out by that much. Two B cations in equal amounts are in rock-salt order, whose gap may be far from a random alloy's. The layers share an AO plane at one interface and a BO₂ plane at the other, and the barriers are the mean of the two. Those planes leave no charge even where the cations' valences differ, so any electron gas is left out.", "definitions": "The barrier for electrons is the second layer's conduction edge less the first's, and that for holes is the first's valence edge less the second's. Of the four methods, the last is the result, and the only one that the check against measurements speaks of. The substrate only sets the lattice in the plane. Strain is positive under tension, against a lattice that in an alloy is interpolated linearly between calculated ones.", "barriers_from_the_first_layer_into_the_second_eV": {"r²SCAN": {"electrons": 2.768, "holes": -0.11}, "HSE06": {"electrons": 2.955, "holes": -0.189}, "dielectric-dependent hybrid": {"electrons": 2.932, "holes": -0.272}, "that hybrid with spin–orbit coupling": {"electrons": 2.924, "holes": -0.277}}, "calculated_alignment": "staggered (type II)", "layers": [{"material": "KTa₀.₂₅Sb₀.₇₅O₃", "is_an_ordered_model_of_an_alloy": true, "strains_along_the_cell_vectors_in_the_plane_percent": [-1.64, -1.64], "principal_strains_in_the_plane_percent": [-1.64, -1.64], "strain_along_the_growth_percent": 0.48, "mean_bonds_A": {"Ta–O": 1.971, "Sb–O": 1.966}, "mean_B_O_B_angles_degrees": {"in the plane": 179.9, "across the plane": 180.0}, "electronic_permittivity_r2scan": 4.07, "share_of_exact_exchange": 0.246, "orbitals_of_the_edges_r2scan": {"valence": {"O 2p": 1.0}, "conduction": {"O 2s": 0.208, "O 2p": 0.216, "Ta 6s": 0.032, "Ta 5d": 0.007, "Sb 5s": 0.521, "K 4s": 0.012}}, "gap_eV": {"r²SCAN": 1.888, "HSE06": 2.876, "dielectric-dependent hybrid": 3.579, "that hybrid with spin–orbit coupling": 3.582}, "structure_before_relaxing_A": {"symbols": ["O", "O", "O", "O", "O", "O", "O", "O", "O", "O", "O", "O", "Ta", "Sb", "Sb", "Sb", "K", "K", "K", "K"], "cell": [[5.524, 0.0, 0.0], [0.0, 5.524, 0.0], [0.0, 0.0, 8.0211]], "positions": [[1.2429, 1.5191, -0.200533], [4.0049, 1.2429, 0.200533], [1.5191, 4.2811, -0.200533], [4.2811, 4.0049, 0.200533], [0.276192, 0.0, 2.005275], [2.485808, 2.762, 2.005275], [1.2429, 1.5191, 4.211083], [4.0049, 1.2429, 3.810017], [1.5191, 4.2811, 4.211083], [4.2811, 4.0049, 3.810017], [-0.276192, 0.0, 6.015825], [3.038192, 2.762, 6.015825], [0.0, 0.0, 0.0], [2.762, 2.762, 0.0], [0.0, 0.0, 4.01055], [2.762, 2.762, 4.01055], [2.762, 0.0, 2.005275], [0.0, 2.762, 2.005275], [2.762, 0.0, 6.015825], [0.0, 2.762, 6.015825]]}, "structure_after_relaxing_A": {"symbols": ["O", "O", "O", "O", "O", "O", "O", "O", "O", "O", "O", "O", "Ta", "Sb", "Sb", "Sb", "K", "K", "K", "K"], "cell": [[5.524, 0.0, 0.0], [0.0, 5.524, 0.0], [1.9e-05, -1.4e-05, 7.979866]], "positions": [[1.383788, 1.383444, 7.979803], [4.140544, 1.383771, 2.5e-05], [1.383475, 4.140215, 7.97984], [4.140231, 4.140542, 6.3e-05], [5.1e-05, 4.2e-05, 1.99811], [2.761975, 2.761978, 2.000475], [1.380152, 1.382585, 3.989977], [4.141411, 1.380129, 3.98993], [1.382608, 4.143857, 3.989936], [4.143867, 4.141401, 3.989889], [5.523968, -5.6e-05, 5.981756], [2.762044, 2.762008, 5.979391], [-0.0, -0.0, -0.0], [2.762, 2.762, -0.0], [1e-05, -7e-06, 3.989933], [2.76201, 2.761993, 3.989933], [2.762018, 7e-06, 2.004709], [6e-06, 2.762012, 2.004736], [2.762001, -2.1e-05, 5.975157], [1.4e-05, 2.761974, 5.97513]]}}, {"material": "CaZrO₃", "is_an_ordered_model_of_an_alloy": false, "strains_along_the_cell_vectors_in_the_plane_percent": [-2.59, -2.59], "principal_strains_in_the_plane_percent": [-2.59, -2.59], "strain_along_the_growth_percent": 1.8, "mean_bonds_A": {"Zr–O": 2.082}, "mean_B_O_B_angles_degrees": {"in the plane": 143.2, "across the plane": 146.9}, "electronic_permittivity_r2scan": 4.27, "share_of_exact_exchange": 0.234, "orbitals_of_the_edges_r2scan": {"valence": {"O 2p": 0.987, "Zr 4p": 0.01}, "conduction": {"O 2p": 0.037, "Zr 4d": 0.962}}, "gap_eV": {"r²SCAN": 4.546, "HSE06": 5.642, "dielectric-dependent hybrid": 6.239, "that hybrid with spin–orbit coupling": 6.229}, "structure_before_relaxing_A": {"symbols": ["O", "O", "O", "O", "O", "O", "O", "O", "O", "O", "O", "O", "Zr", "Zr", "Zr", "Zr", "Ca", "Ca", "Ca", "Ca"], "cell": [[5.524, 0.0, 0.0], [0.0, 5.524, 0.0], [0.0, 0.0, 8.14738]], "positions": [[1.2429, 1.5191, -0.203685], [4.0049, 1.2429, 0.203685], [1.5191, 4.2811, -0.203685], [4.2811, 4.0049, 0.203685], [0.2762, 0.0, 2.036845], [2.4858, 2.762, 2.036845], [1.2429, 1.5191, 4.277374], [4.0049, 1.2429, 3.870005], [1.5191, 4.2811, 4.277374], [4.2811, 4.0049, 3.870005], [-0.2762, 0.0, 6.110535], [3.0382, 2.762, 6.110535], [0.0, 0.0, 0.0], [2.762, 2.762, 0.0], [0.0, 0.0, 4.07369], [2.762, 2.762, 4.07369], [2.762, 0.0, 2.036845], [0.0, 2.762, 2.036845], [2.762, 0.0, 6.110535], [0.0, 2.762, 6.110535]]}, "structure_after_relaxing_A": {"symbols": ["O", "O", "O", "O", "O", "O", "O", "O", "O", "O", "O", "O", "Zr", "Zr", "Zr", "Zr", "Ca", "Ca", "Ca", "Ca"], "cell": [[5.524, 0.0, 0.0], [0.0, 5.524, 0.0], [0.0, 0.0, 8.164009]], "positions": [[1.05822, 1.699991, 7.699734], [3.82022, 1.062009, 0.464274], [1.70378, 4.461991, 7.699734], [4.46578, 3.824009, 0.464274], [0.56813, 0.210484, 2.041002], [2.19387, 2.972484, 2.041002], [1.05822, 1.699991, 4.546279], [3.82022, 1.062009, 3.61773], [1.70378, 4.461991, 4.546279], [4.46578, 3.824009, 3.61773], [4.95587, -0.210484, 6.123006], [3.33013, 2.551516, 6.123006], [0.0, 0.0, -0.0], [2.762, 2.762, -0.0], [0.0, 0.0, 4.082004], [2.762, 2.762, 4.082004], [2.823277, -0.2643, 2.041002], [-0.061277, 2.4977, 2.041002], [2.700723, 0.2643, 6.123006], [0.061277, 3.0263, 6.123006]]}}], "superlattice": {"thicknesses_A": {"CaZrO₃": 22.5, "KTa₀.₂₅Sb₀.₇₅O₃": 25.9}, "atoms_held": [1, 3, 6, 8, 11, 14, 17, 20, 23, 26, 29, 31, 34, 36, 39, 42, 45, 48, 51, 53, 56, 59, 63, 66, 70, 73, 76, 79, 82, 85, 89, 92, 95, 98, 102, 105, 108, 111, 115, 118], "structure_before_relaxing_A": {"symbols": ["O", "O", "O", "O", "O", "O", "O", "O", "O", "O", "O", "O", "O", "O", "O", "O", "O", "O", "O", "O", "O", "O", "O", "O", "O", "O", "O", "O", "O", "O", "O", "O", "O", "Zr", "Zr", "Zr", "Zr", "Zr", "Zr", "Zr", "Zr", "Zr", "Zr", "Zr", "Ca", "Ca", "Ca", "Ca", "Ca", "Ca", "Ca", "Ca", "Ca", "Ca", "Ca", "O", "O", "O", "O", "O", "O", "O", "O", "O", "O", "O", "O", "O", "O", "O", "O", "O", "O", "O", "O", "O", "O", "O", "O", "O", "O", "O", "O", "O", "O", "O", "O", "O", "O", "O", "O", "O", "O", "O", "Ta", "Ta", "Ta", "Sb", "Sb", "Sb", "Sb", "Sb", "Sb", "Sb", "Sb", "Sb", "Sb", "K", "K", "K", "K", "K", "K", "K", "K", "K", "K", "K", "K", "K"], "cell": [[5.524, 0.0, 0.0], [0.0, 5.524, 0.0], [6.2e-05, -4.6e-05, 48.385589]], "positions": [[1.058282, 1.699946, 47.921315], [1.05822, 1.699991, 7.699734], [1.05822, 1.699991, 15.863743], [3.82022, 1.062009, 8.628283], [3.82022, 1.062009, 16.792292], [1.703842, 4.461946, 47.921315], [1.70378, 4.461991, 7.699734], [1.70378, 4.461991, 15.863743], [4.46578, 3.824009, 8.628283], [4.46578, 3.824009, 16.792292], [0.56813, 0.210484, 2.041002], [0.56813, 0.210484, 10.205011], [0.56813, 0.210484, 18.36902], [2.19387, 2.972484, 2.041002], [2.19387, 2.972484, 10.205011], [2.19387, 2.972484, 18.36902], [1.05822, 1.699991, 4.546279], [1.05822, 1.699991, 12.710288], [1.05822, 1.699991, 20.874297], [3.82022, 1.062009, 3.61773], [3.82022, 1.062009, 11.781739], [3.82022, 1.062009, 19.945748], [1.70378, 4.461991, 4.546279], [1.70378, 4.461991, 12.710288], [1.70378, 4.461991, 20.874297], [4.46578, 3.824009, 3.61773], [4.46578, 3.824009, 11.781739], [4.46578, 3.824009, 19.945748], [4.95587, 5.313516, 6.123006], [4.95587, 5.313516, 14.287015], [3.33013, 2.551516, 6.123006], [3.33013, 2.551516, 14.287015], [3.33013, 2.551516, 22.451024], [0.0, 0.0, 0.0], [5.524, 0.0, 8.164009], [5.524, 0.0, 16.328018], [2.762, 2.762, 8.164009], [2.762, 2.762, 16.328018], [5.524, 0.0, 4.082004], [5.524, 0.0, 12.246013], [5.524, 0.0, 20.410022], [2.762, 2.762, 4.082004], [2.762, 2.762, 12.246013], [2.762, 2.762, 20.410022], [2.823277, 5.2597, 2.041002], [2.823277, 5.2597, 10.205011], [2.823277, 5.2597, 18.36902], [5.462723, 2.4977, 2.041002], [5.462723, 2.4977, 10.205011], [5.462723, 2.4977, 18.36902], [2.700723, 0.2643, 6.123006], [2.700723, 0.2643, 14.287015], [0.061277, 3.0263, 6.123006], [0.061277, 3.0263, 14.287015], [0.061277, 3.0263, 22.451024], [1.383774, 1.383454, 24.445928], [1.383793, 1.38344, 32.425794], [1.383812, 1.383426, 40.40566], [4.140549, 1.383768, 24.446016], [4.140568, 1.383753, 32.425882], [4.140587, 1.38374, 40.405748], [4.140544, 1.383771, 2.5e-05], [1.383461, 4.140226, 24.445965], [1.38348, 4.140212, 32.425831], [1.383499, 4.140198, 40.405697], [4.140236, 4.140539, 24.446054], [4.140255, 4.140525, 32.42592], [4.140274, 4.140511, 40.405786], [4.140231, 4.140542, 6.3e-05], [5.6e-05, 3.9e-05, 26.444101], [7.5e-05, 2.5e-05, 34.423967], [9.4e-05, 1.1e-05, 42.403833], [2.76198, 2.761974, 26.446466], [2.761999, 2.76196, 34.426332], [2.762018, 2.761946, 42.406198], [1.380157, 1.382581, 28.435968], [1.380176, 1.382567, 36.415834], [1.380195, 1.382553, 44.3957], [4.141416, 1.380125, 28.435921], [4.141435, 1.380112, 36.415787], [4.141454, 1.380098, 44.395653], [1.382613, 4.143853, 28.435927], [1.382632, 4.14384, 36.415793], [1.382651, 4.143826, 44.395659], [4.143872, 4.141398, 28.43588], [4.143891, 4.141384, 36.415746], [4.14391, 4.14137, 44.395612], [5.523954, 5.523954, 22.447881], [5.523973, 5.523941, 30.427747], [5.523992, 5.523926, 38.407613], [5.524011, 5.523913, 46.387479], [2.762049, 2.762004, 30.425382], [2.762068, 2.76199, 38.405248], [2.762087, 2.761976, 46.385114], [5.524005, -3e-06, 24.445991], [5.524024, -1.7e-05, 32.425857], [5.524043, -3.1e-05, 40.405723], [2.762005, 2.761996, 24.445991], [2.762024, 2.761982, 32.425857], [2.762043, 2.761968, 40.405723], [2.762, 2.762, 0.0], [5.524015, -1e-05, 28.435924], [5.524034, -2.4e-05, 36.41579], [5.524053, -3.8e-05, 44.395656], [2.762015, 2.761989, 28.435924], [2.762034, 2.761975, 36.41579], [2.762053, 2.761962, 44.395656], [2.762023, 4e-06, 26.4507], [2.762042, -1e-05, 34.430566], [2.762061, -2.4e-05, 42.410432], [5.524011, 2.762008, 26.450727], [5.52403, 2.761994, 34.430593], [5.524049, 2.76198, 42.410459], [2.761987, -1.1e-05, 22.441282], [2.762006, -2.5e-05, 30.421148], [2.762025, 5.523962, 38.401014], [2.762044, 5.523948, 46.38088], [5.524019, 2.76197, 30.421121], [5.524038, 2.761956, 38.400987], [5.524057, 2.761942, 46.380853]]}, "structure_after_relaxing_A": {"symbols": ["O", "O", "O", "O", "O", "O", "O", "O", "O", "O", "O", "O", "O", "O", "O", "O", "O", "O", "O", "O", "O", "O", "O", "O", "O", "O", "O", "O", "O", "O", "O", "O", "O", "Zr", "Zr", "Zr", "Zr", "Zr", "Zr", "Zr", "Zr", "Zr", "Zr", "Zr", "Ca", "Ca", "Ca", "Ca", "Ca", "Ca", "Ca", "Ca", "Ca", "Ca", "Ca", "O", "O", "O", "O", "O", "O", "O", "O", "O", "O", "O", "O", "O", "O", "O", "O", "O", "O", "O", "O", "O", "O", "O", "O", "O", "O", "O", "O", "O", "O", "O", "O", "O", "O", "O", "O", "O", "O", "O", "Ta", "Ta", "Ta", "Sb", "Sb", "Sb", "Sb", "Sb", "Sb", "Sb", "Sb", "Sb", "Sb", "K", "K", "K", "K", "K", "K", "K", "K", "K", "K", "K", "K", "K"], "cell": [[5.524, 0.0, 0.0], [0.0, 5.524, 0.0], [6.2e-05, -4.6e-05, 48.385589]], "positions": [[1.120495, 1.718983, 48.331591], [1.05822, 1.699991, 7.699734], [1.055728, 1.691994, 15.83669], [3.82022, 1.062009, 8.628283], [3.774065, 1.032292, 16.733855], [1.68634, 4.406065, 48.333236], [1.70378, 4.461991, 7.699734], [1.680083, 4.452346, 15.863734], [4.46578, 3.824009, 8.628283], [4.456881, 3.823863, 16.827212], [0.423139, 0.16419, 2.068718], [0.56813, 0.210484, 10.205011], [0.520393, 0.258607, 18.340307], [2.326728, 2.908875, 2.037389], [2.19387, 2.972484, 10.205011], [2.217121, 2.910967, 18.348822], [1.067668, 1.669584, 4.532317], [1.05822, 1.699991, 12.710288], [0.934241, 1.824762, 20.827409], [3.737332, 0.96882, 3.689502], [3.82022, 1.062009, 11.781739], [3.852689, 1.122927, 19.902218], [1.695366, 4.431478, 4.515354], [1.70378, 4.461991, 12.710288], [1.762368, 4.542006, 20.464346], [4.54178, 3.726011, 3.694664], [4.46578, 3.824009, 11.781739], [4.470374, 3.832099, 20.185469], [4.945851, 5.301488, 6.136165], [4.95587, 5.313516, 14.287015], [3.335286, 2.541861, 6.128714], [3.33013, 2.551516, 14.287015], [3.074356, 2.795791, 22.525654], [0.023784, 0.003914, -0.002204], [5.524, -0.0, 8.164009], [5.500095, 0.016478, 16.310731], [2.762, 2.762, 8.164009], [2.758089, 2.761379, 16.314103], [5.485965, -0.007154, 4.10931], [5.524, -0.0, 12.246013], [5.565184, 0.021554, 20.35262], [2.797575, 2.752558, 4.118117], [2.762, 2.762, 12.246013], [2.690179, 2.742649, 20.375625], [2.732598, 5.321775, 2.002787], [2.823277, 5.2597, 10.205011], [2.774294, 5.272237, 18.368296], [5.510517, 2.539935, 1.998859], [5.462723, 2.4977, 10.205011], [5.433757, 2.546442, 18.447096], [2.687119, 0.254828, 6.104513], [2.700723, 0.2643, 14.287015], [0.071595, 3.019681, 6.107475], [0.061277, 3.0263, 14.287015], [-0.076338, 2.953795, 22.483417], [1.305759, 1.494207, 24.297287], [1.383793, 1.38344, 32.425794], [1.384333, 1.391339, 40.388875], [4.118655, 1.340919, 24.526742], [4.140568, 1.383753, 32.425882], [4.142311, 1.391092, 40.4071], [3.852627, 1.213528, 0.386131], [1.439984, 4.17939, 24.382884], [1.38348, 4.140212, 32.425831], [1.384269, 4.148696, 40.388723], [4.236095, 4.072779, 24.585931], [4.140255, 4.140525, 32.42592], [4.141959, 4.149395, 40.407019], [4.310442, 3.895168, 0.386447], [0.087299, 0.022907, 26.476219], [7.5e-05, 2.5e-05, 34.423967], [0.031922, 0.013816, 42.394398], [2.701402, 2.732059, 26.456752], [2.761999, 2.76196, 34.426332], [2.730003, 2.777711, 42.393855], [1.399554, 1.377628, 28.492892], [1.380176, 1.382567, 36.415834], [1.394986, 1.404724, 44.419972], [4.155274, 1.382265, 28.428664], [4.141435, 1.380112, 36.415787], [4.15329, 1.416404, 44.321487], [1.394152, 4.136126, 28.469984], [1.382632, 4.14384, 36.415793], [1.390037, 4.158632, 44.422074], [4.150496, 4.141646, 28.407912], [4.143891, 4.141384, 36.415746], [4.135815, 4.168845, 44.324666], [5.395496, 5.373295, 22.538918], [5.516291, 5.517696, 30.431094], [5.523992, 5.523926, 38.407613], [5.429828, 5.540633, 46.328958], [2.788303, 2.767285, 30.434152], [2.762068, 2.76199, 38.405248], [2.893859, 2.770735, 46.41405], [5.52607, 0.014902, 24.460707], [5.524024, -1.7e-05, 32.425857], [5.528758, 0.007918, 40.398665], [2.787083, 2.773046, 24.469965], [2.762024, 2.761982, 32.425857], [2.762627, 2.770159, 40.405092], [2.726408, 2.774129, 0.045862], [5.54169, -0.00089, 28.44963], [5.524034, -2.4e-05, 36.41579], [5.523411, 0.023276, 44.374471], [2.770917, 2.757889, 28.453573], [2.762034, 2.761975, 36.41579], [2.775002, 2.78451, 44.388734], [2.782341, -0.009172, 26.479966], [2.762042, -1e-05, 34.430566], [2.764131, 0.016117, 42.396362], [5.539565, 2.760633, 26.493419], [5.52403, 2.761994, 34.430593], [5.527555, 2.77806, 42.395765], [2.766268, 0.073461, 22.46506], [2.770536, -0.001557, 30.432053], [2.762025, 5.523962, 38.401014], [2.762049, 5.576514, 46.323828], [5.530525, 2.761322, 30.431783], [5.524038, 2.761956, 38.400987], [5.535724, 2.813522, 46.316116]]}}, "run_times": ["r²SCAN relaxation of a strained layer in the DFT code, 4 runs (20 atoms): 29 to 101 s each on 16 vCPUs (AMD EPYC).", "r²SCAN bands and permittivity of a strained layer in the DFT code (20 atoms): 292 s on 16 vCPUs (AMD EPYC).", "r²SCAN, HSE06, dielectric-dependent hybrid and spin–orbit levels of a strained layer in the DFT code, 2 runs (20 atoms): 105 to 478 s each on 16 vCPUs (AMD EPYC, Intel Xeon).", "r²SCAN bands and permittivity of a strained layer in the DFT code (20 atoms): 83 s on 16 vCPUs (Intel Xeon).", "r²SCAN relaxation of the superlattice (120 atoms): 371 s on 16 vCPUs (Intel Xeon)."]}